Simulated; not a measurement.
{"series": "Substitutional Te at the Lomer edge dislocation in diamond-cubic elements", "what_changes": "the host", "about": "These values are gathered from the members' own records, and the series may have further members that aren't given here. A pair of members is compared in the methods that have both. The methods disagree on it if two put it in opposite orders, each by more than any stated margin, and it's otherwise too close to tell if one is within that margin. Signs are counted likewise. A percentage is null where the mean size is within the margin. Agreement between methods doesn't show that they're right.", "quantities": [{"quantity": "the binding energy at the best place found, with the Fermi level at mid-gap unless a note says otherwise, in eV (positive for attraction)", "methods_and_checks": ["Plane-wave PAW DFT, on periodic arrays of dislocations 1 to 4 nm apart. r²SCAN relaxed the structures, and the other methods are single points. This kind of calculation missed its small check against measurements. In Si, r²SCAN binds neutral O 44% and neutral B 90% more strongly than measured, and neutral Au 53% more weakly, though measurements average over sites. A weaker check of sites, mostly against images of nitride alloys, passed with 9 of 10: in eight cases in GaN, AlN and diamond (four from one experiment) r²SCAN puts the solute on the observed side of the core, as its size alone would, and in GaN it picks the dislocation that gathers more Al, but not the one that gathers more Mg. Binding energies in other hosts, and the charge levels, are unchecked."], "members": [{"member": "Si", "note": "Its charge is +1 at the core and +2 in the perfect crystal. Its record lists doubts.", "r²SCAN": 1.06, "HSE06": 0.88, "dielectric-dependent r²SCAN hybrid": 1.04}, {"member": "Ge", "note": "Its charge is +1 at the core and +2 in the perfect crystal. Its Fermi level is 12% of the way up the gap. In r²SCAN the clean cell would itself take up charge at that Fermi level, so the neutral line isn't the true reference there. Its record lists other doubts."}]}]}